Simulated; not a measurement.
{"formula": "Rb3AcO3", "space_group": "Imma", "property": "spin–orbit splittings at the band edges", "method": {"name": "r²SCAN with spin–orbit coupling", "program": "dft", "known_error": "In our tests on 11 semiconductors with no atom heavier than tellurium, r²SCAN's split-off energies were typically 5% under the measured ones (in Carrier and Wei, arXiv:cond-mat/0403409), while its gaps are usually too narrow, and its spin splittings have had only one test against measurement (Sakano et al., arXiv:1205.3005)."}, "notes": ["The bands, and so the gap, were made self-consistent with spin–orbit coupling, with no atom moved.", "The crystal has an inversion, which with time reversal keeps every level twofold, so no band's spins are split.", "The remaining notes are on the crystal's structure and ground state.", "With spin–orbit coupling a gap in r²SCAN+rVV10 is usually too narrow, so it needn't be nearer the real one than the gap without."], "caution": "The crystal's structure or ground state is in some doubt; see the notes after the results.", "structure": {"cell": {"a": 7.542, "b": 7.898, "c": 11.62}, "sites": [["Rb", "4e", 0, 0.25, 0.2222], ["Rb", "8f", 0.2502, 0, 0], ["Ac", "4e", 0, 0.25, 0.7788], ["O", "4e", 0, 0.25, 0.9799], ["O", "8g", 0.25, 0.5444, 0.25]], "relaxed_in": "r²SCAN+rVV10", "starting_structure": "a calculated one from the Alexandria database"}, "values": {"r²SCAN_gap_without_the_coupling_eV": 1.22, "r²SCAN_gap_with_the_coupling_eV": 1.02, "valence_top_at": "Γ", "conduction_bottom_at": "Γ", "valence_spin_splitting_meV": 0, "valence_spin_splitting_coefficient_α_eV_Å": 0, "conduction_spin_splitting_meV": 0, "conduction_spin_splitting_coefficient_α_eV_Å": 0}, "ground_state": {"method": "r²SCAN+rVV10", "program": "dft", "energy_above_hull_meV_per_atom": 47, "magnetic_order": "none"}, "notes_on_the_results": {"notes": ["Without the coupling, neither edge is a threefold level that lies clear of the other bands, so no split-off energy is given.", "The remaining notes are on the crystal's structure and ground state.", "At its size, the gap in r²SCAN+rVV10 is typically 20 to 40% too narrow, by our tests, and can be under half the real one."]}, "run_times": {"this_property": ["r²SCAN single point, 2 runs (14 atoms): 15 s (3×3×3 k-mesh) and 34 s (5×5×5 k-mesh) on 4 vCPUs (Intel Xeon).", "r²SCAN single point with band energies (14 atoms, 3×3×3 k-mesh, bands at 45 k-points): 16 s on 16 vCPUs (Intel Xeon).", "r²SCAN single point with band energies (14 atoms, 3×3×3 k-mesh, bands at 15 k-points): 26 s on 4 vCPUs (Intel Xeon).", "r²SCAN+SOC single point with band energies (14 atoms, 3×3×3 k-mesh, with a search for the band edges over many further k-points): 3.4 min on 16 vCPUs (Intel Xeon).", "Together these used 64 vCPU-minutes."]}}